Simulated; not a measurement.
{"formula": "Zn2SiO5", "space_group": "Imm2", "property": "electric field gradients and quadrupole couplings", "method": {"name": "r²SCAN", "program": "dft", "known_error": "In our tests on 74 crystals, 83 quadrupole couplings of various elements lay typically 10% from the measured ones, and within 25% four times in five, though small ones can be far off."}, "notes": ["The gradients are for atoms at rest. Vzz is the tensor's principal value of largest size. A coupling is the size of eQVzz/h, for the isotope's tabulated quadrupole moment Q (Stone, IAEA, INDC(NDS)-0833, 2021). A site's number counts its element's sites in the structure's order.", "The remaining notes are on the crystal's structure and ground state.", "The gap in r²SCAN is typically 20 to 30% too narrow, by our tests."], "values": {"sites": {"Zn": {"Vzz_1e21_V_per_m2": -2.46, "asymmetry": 0.67, "Vzz_axis": "at 38° to its shortest bond (to O)", "isotope": "67Zn", "quadrupole_coupling_size_MHz": 7.27, "highest_NQR_line_MHz": 2.03}, "Si": {"Vzz_1e21_V_per_m2": 1.41, "asymmetry": 0.17}, "O1": {"Vzz_1e21_V_per_m2": 7.97, "asymmetry": 0.43, "isotope": "17O", "quadrupole_coupling_size_MHz": 4.93, "highest_NQR_line_MHz": 1.43}, "O2": {"Vzz_1e21_V_per_m2": -37.3, "asymmetry": 0.42, "isotope": "17O", "quadrupole_coupling_size_MHz": 23.1, "highest_NQR_line_MHz": 6.72}, "O3": {"Vzz_1e21_V_per_m2": 27.3, "asymmetry": 0.3, "isotope": "17O", "quadrupole_coupling_size_MHz": 16.9, "highest_NQR_line_MHz": 4.99}, "O4": {"Vzz_1e21_V_per_m2": -7.11, "asymmetry": 0.26, "isotope": "17O", "quadrupole_coupling_size_MHz": 4.4, "highest_NQR_line_MHz": 1.3}, "O5": {"Vzz_1e21_V_per_m2": -6.96, "asymmetry": 0.18, "isotope": "17O", "quadrupole_coupling_size_MHz": 4.31, "highest_NQR_line_MHz": 1.28}}}, "structure": {"cell": {"a": 7.686, "b": 11.125, "c": 5.078}, "sites": [["Zn", "8e", 0.2222, 0.1541, 0], ["Si", "4d", 0, 0.1376, 0.488], ["O", "2a", 0, 0, 0.3782], ["O", "2b", 0, 0.5, 0.629], ["O", "4c", 0.3471, 0, 0.9613], ["O", "4d", 0, 0.1431, 0.8072], ["O", "8e", 0.1733, 0.1996, 0.3665]], "relaxed_in": "r²SCAN", "starting_structure": "a calculated one from the Alexandria database"}, "ground_state": {"method": "r²SCAN", "program": "dft", "energy_above_hull_meV_per_atom": 115, "magnetic_order": "none"}, "run_times": {"this_property": ["r²SCAN single point with electric field gradients (16 atoms, 192 k-points): 19 s on 4 vCPUs (AMD EPYC)."]}}